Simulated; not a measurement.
{"formula": "Ti4CrGa3", "space_group": "I4/mmm", "property": "relaxed structure and formation energy", "method": {"name": "r²SCAN", "program": "dft", "known_error": "On alloys and other crystals with few anions or none in our tests, it missed measured formation enthalpies by 0.05 eV per atom and volumes by 1.5% on average. Its competing phases and elements may have used any of our builds. Put on one zero, their energies agreed within 0.13 meV per atom in nine of ten, but about one magnetic run in fifty ended in another state."}, "notes": ["A learned potential took the relaxation's first steps, and DFT finished it. No distortion of lower symmetry was looked for, except any that an order of spins or orbitals brings, so the crystal may be unstable against one.", "The hull is built from a list of measured and predicted phases of these elements, in the same method. Most of those were relaxed by a learned potential and then loosely by DFT, which in a few left the potential's cell as it was.", "In our tests the cohesive energies of 22 transition metals missed by 0.4 eV per atom on average, and a compound carries its elements' errors in proportion.", "The states at the Fermi level are averaged over about 0.1 eV.", "A label such as Ga1 counts that element's sites, in the structure's order.", "Our list of phases has no other structure of this formula, so none was compared.", "r²SCAN puts the magnetic metals Cr, Fe and Co too low in energy beside many of their compounds, so one that has been made can seem unstable, most of all where that element is among its competing phases. In our tests, the formation energies of CoSb, Co₂P, Zr₂Co, HfCo₂, FeGe, FeSi and Cr₃Si lay about 0.1 to 0.2 eV per atom above measured ones, but those of Pt's alloys with Cr or Fe (CrPt₃, FePt, FePt₃ and Fe₃Pt) lay about as far below."], "structure": {"cell": {"a": 4.344, "c": 12.722}, "sites": [["Ti", "8g", 0, 0.5, 0.1204], ["Cr", "2a", 0, 0, 0], ["Ga", "2b", 0, 0, 0.5], ["Ga", "4e", 0, 0, 0.2428]], "relaxed_in": "r²SCAN", "before_relaxation": {"source": "a calculated one from the Alexandria database", "space_group": "I4/mmm", "cell": {"a": 4.184, "c": 13.947}, "sites": [["Ti", "8g", 0, 0.5, 0.1193], ["Cr", "2a", 0, 0, 0], ["Ga", "2b", 0, 0, 0.5], ["Ga", "4e", 0, 0, 0.247]]}}, "values": {"formation_energy_eV_per_atom": -0.365, "energy_above_hull_meV_per_atom": 86, "cohesive_energy_eV_per_atom": 4.21, "band_gap_eV": 0.0, "states_at_fermi_level_per_eV_per_atom": 0.62, "unenhanced_sommerfeld_coefficient_mJ_per_K2_per_mol_of_atoms": 1.45, "density_g_per_cm3": 6.26, "volume_Å3_per_atom": 15.01, "magnetic_order": "none", "dimensions_of_bonding": 3, "is_polar": false, "nearest_neighbours_Å": {"Ti–Cr": 2.66, "Ti–Ga": 2.66}, "neighbours": {"Ti": "2 Cr at 2.66 Å, 6 Ga (2 at 2.66, 2 at 2.67 and 2 at 2.78 Å) and 6 Ti (1 at 3.06, 4 at 3.07 and 1 at 3.30 Å)", "Cr": "8 Ti at 2.66 Å and 6 Ga (4 at 3.07 and 2 at 3.09 Å)", "Ga1": "8 Ti at 2.66 Å and 4 Cr at 3.07 Å", "Ga2": "8 Ti (4 at 2.67 and 4 at 2.78 Å), 4 Ga at 3.08 Å and 1 Cr at 3.09 Å"}, "lowest_mixture_of_other_formulas": [{"formula": "Ti5Ga3", "space_group": "I4/mcm", "share_of_atoms": 0.5, "formation_energy_eV_per_atom": -0.507, "structure_is_from": "the Materials Project"}, {"formula": "TiGa", "space_group": "P4/mmm", "share_of_atoms": 0.375, "formation_energy_eV_per_atom": -0.527, "structure_is_from": "the Materials Project"}, {"formula": "Cr", "share_of_atoms": 0.125}], "energy_above_that_mixture_meV_per_atom": 86}, "notes_on_the_results": {"notes": ["The formation energy is relative to ω-Ti (lower in r²SCAN than its usual form), antiferromagnetic bcc Cr and α-Ga.", "No lower state came from starting with parallel or opposed spins."]}, "run_times": {"relaxation_and_ground_state": ["The learned potential PET-OMat, first guess at the structure, which DFT may not use (8 atoms): 8 s on 4 vCPUs (AMD EPYC).", "r²SCAN single point, 10 runs: from 6 s (8 atoms, 288 k-points, light settings) to 35 s (16 atoms, 144 k-points, spin-polarised, light settings) on 4 vCPUs, summing to 2.5 min.", "r²SCAN single point, 5 runs (16 atoms, spin-polarised, light settings): from 10 s (128 k-points) to 21 s (144 k-points) on 16 vCPUs, summing to 75 s.", "r²SCAN relaxation (8 atoms, 400 k-points, 7 steps): 25 s on 4 vCPUs (AMD EPYC).", "r²SCAN relaxation, 2 runs (16 atoms, 144 k-points, spin-polarised, 8 steps): 34 to 44 s each on 16 vCPUs (AMD EPYC).", "r²SCAN single point, 4 runs (spin-polarised, light settings): from 48 s (8 atoms, 243 k-points) to 72 s (16 atoms, 128 k-points) on 4 vCPUs, summing to 3.9 min.", "r²SCAN single point (16 atoms, 128 k-points, spin-polarised, light settings): 42 s on 16 vCPUs (AMD EPYC).", "r²SCAN single point with band energies (8 atoms, 400 k-points, bands at 172 k-points): 22 s on 4 vCPUs (AMD EPYC).", "Together these used 81 vCPU-minutes."]}}